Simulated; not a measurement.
{"material": "ZrO2 with Gd on 6.25% of the cation sites and compensating vacancies on 1.56% of the O sites, as a (111) film at +3% biaxial strain", "wanted": "its permittivity, stiffness and piezoelectric constants", "series": ["Fluorite oxides with 2 Gd on cation sites and 1 anion vacancy, in a cell of 32 formula units, as a (111) film at +3% strain: the host changes", "ZrO2 with 2 X on cation sites and 1 anion vacancy, in a cell of 32 formula units, as a (111) film at +3% strain: the element X changes", "ZrO2 with 2 Gd on cation sites and 1 anion vacancy, in a cell of 32 formula units, as a (111) film: the strain changes"], "method": "Plane-wave PAW DFT in our DFT code, at 0 K, in a neutral periodic cell of 32 formula units, Zr30Gd2O63, with a smooth cutoff centred at 570 eV (510 in HSE06). Structures were searched with the learned potential PET-MAD, and relaxed on the forces of r²SCAN+rVV10. The cations are in one fixed quasi-random arrangement. Vacancies and guest anions are on the lowest sites that a search of each stress-free phase found. The search for the tetragonal phase leans against forms in which Hf and Zr lose their eighth bond, so such a form can lie lower. The film is a bulk cell with no surfaces, whose plane is held at this strain from the same composition's stress-free polar phase (positive is tensile). It can stretch and shear out of that plane. The other phases are clamped to that plane, each in the lowest of the orientations that fit it best. One that wasn't found may last in an orientation that fits less well. The 4f shell of Gd is held in the core. Values in r²SCAN, PBEsol and LDA are each relaxed again in that functional, on its own lattice. Gaps are between the last filled and the first empty level on four k-points that include Γ, after a search for lower electronic states, and HSE06's are on the r²SCAN+rVV10 structures. Optical permittivities and Born charges are by perturbation theory, on k-points that our DFT code refines. The ions' harmonic response, the stiffness and the Berry phases are by finite differences on the k-point (¼, ¼, ¼).", "definitions": "Permittivities are relative and at fixed strain, stiffnesses are at fixed field, and piezoelectric constants are the proper ones. All are those of one domain, with no part from moving walls, hopping defects or a change of phase. Axes 1, 2 and 3 are x, y and z, which lie along or near each cell's a, b and c. In the polar phase a is the long axis, and c points along the polarisation as counted from the fluorite structure. The tetragonal phase has a cell like the fluorite's, and its fourfold axis is that of its largest shift, which is usually a. d33f is along the normal of the film, with the plane across it clamped. A mean is a third of the trace. Stiffnesses are the slopes of the stress in the strained state, and C13 is that of σ3. The effective polar frequency is that at which one vibration with all the Born charges' strength would give the ions' part of the permittivity. The shifts are means along axis 3, for a field or a strain along it, and linearity is tested only there. Coordinations are Hoppe's effective ones.", "known_errors": ["Mean errors of r²SCAN+rVV10 against measurements at room temperature, with marks that were set beforehand: monoclinic and polar fluorites' static permittivity, 17% on 4 values (mark 25%); bulk yttria-stabilised zirconia's static permittivity, 21% on 4 values (mark 20%) and 44% on 1 change with doping, which misses; doped tetragonal and cubic films' static permittivity, 41% on 6 values (mark 25%), which misses; yttria-stabilised zirconia's optical permittivity, 9% on 1 value (mark 10%).", "For HfO2 and its alloys alone, the sizes were off by these amounts: static permittivity −31 to +145% (8 values).", "For ZrO2 and its alloys alone, the sizes were off by these amounts: static permittivity −11 to +27% (6 values); optical permittivity +9% (1 value).", "Laboratories differ by up to about half on these permittivities. Stiffnesses, piezoelectric constants, strained films and uncompensated vacancies weren't checked against measurements.", "Against denser k-meshes, in one or two doped cells, the semilocal permittivities, stiffnesses and e33 moved by 0.2% at most, and the shears' e by under 2%, but the one k-point splits tetragonal HfO2's two equal principal values by up to 6%.", "In 16 polar cells VASP, along our DFT code's patterns of shifts, differed on average by 2.9% in the ions' part of ε33, 3.7% in e33 and 0.6% in C33.", "In 3 doped hafnias, the standard deviation between two or three quasi-random arrangements was 0 to 2% in the monoclinic phase's mean static permittivity, 1 to 5% in the polar one's, 18 to 39% in the tetragonal one's and 7 to 43% in e33.", "In 5 doped zirconias, the standard deviation between two or three quasi-random arrangements was 0 to 1% in the monoclinic phase's mean static permittivity, 1 to 10% in the polar one's, 2 to 7% in the tetragonal one's and 3 to 32% in e33."], "doubts": ["Some of these results are doubtful; see the notes after them."], "phases": {"polar orthorhombic (Pca2₁)": {"not_found": "It relaxed to a structure nearer to the tetragonal phase. It ended 0.28 Å rms from the pure tetragonal phase, with 0 atoms over 0.7 Å from its sites, and 22% of the way to the monoclinic phase."}, "tetragonal (P4₂/nmc)": {"orientation": "It has its fourfold axis at about 55° to the film's normal.", "mean_static_permittivity": {"r²SCAN+rVV10": 43.1, "r²SCAN": 52.5, "PBEsol": 45.7, "LDA": 41.4}, "static_permittivity_normal_to_the_film": {"r²SCAN+rVV10": 25.5, "r²SCAN": 27.6, "PBEsol": 27.5, "LDA": 24.7}, "static_permittivity's_principal_values": {"r²SCAN+rVV10": [20.9, 36.1, 72.3], "r²SCAN": [20.7, 38.9, 97.8], "PBEsol": [22.1, 39.3, 75.8], "LDA": [21.9, 36.6, 65.7]}, "mean_optical_permittivity": {"r²SCAN+rVV10": 4.94, "r²SCAN": 4.91, "PBEsol": 5.38, "LDA": 5.39}, "gap_eV": {"r²SCAN+rVV10": 4.41, "r²SCAN": 4.42, "PBEsol": 3.88, "LDA": 3.89, "HSE06": 5.53}, "lattice_constants_A": {"r²SCAN+rVV10": [5.276, 5.156, 5.162], "r²SCAN": [5.294, 5.17, 5.173], "PBEsol": [5.257, 5.144, 5.15], "LDA": [5.207, 5.106, 5.113]}, "share_of_Hf_and_Zr_with_eight_bonds_of_those_that_vacancies_allow": {"r²SCAN+rVV10": 0.27, "r²SCAN": 0.23, "PBEsol": 0.23, "LDA": 0.27}, "what_explains_them_in_r²SCAN+rVV10": {"angles_deg": [92.3, 93.1, 92.7], "volume_per_cation_site_A3": 34.99, "density_g_per_cm3": 6.02, "by_element": {"Gd": {"coordination": 7.6, "bond_A": 2.361, "bader_charge_e": 2.23, "mean_born_charge_e": 4.07, "shift_against_O_pm_per_MV_per_cm": 1.95}, "Zr": {"coordination": 6.3, "bond_A": 2.144, "bader_charge_e": 2.69, "mean_born_charge_e": 5.33, "shift_against_O_pm_per_MV_per_cm": 2.14}, "O": {"coordination": 3.2, "bond_A": 2.154, "bader_charge_e": -1.35, "mean_born_charge_e": -2.66}}, "mean_stress_in_the_plane_GPa": 4.8, "anions'_mean_tetragonal_shift_along_a_b_c_A": [0.29, 0.01, 0.03], "vacancies'_and_guest_anions'_sites": [{"what": "anion vacancy", "bonded_sites": ["Zr", "Zr", "Zr", "Zr"], "nearest_dopant_A": 4.1}], "effective_polar_frequency_per_cm": 214, "ions'_part_of_the_permittivity_33": {"linear": 47.9, "between fields of ±1 MV/cm": 48.9}}}, "monoclinic (P2₁/c)": {"orientation": "It has its long axis (when stress-free) at about 55° to the film's normal, its twofold axis at about 55° to the film's normal and the normal within its obtuse angle.", "mean_static_permittivity": {"r²SCAN+rVV10": 21.1, "r²SCAN": 21.5, "PBEsol": 22.0, "LDA": 20.7}, "static_permittivity_normal_to_the_film": {"r²SCAN+rVV10": 21.1, "r²SCAN": 21.5, "PBEsol": 21.9, "LDA": 20.6}, "static_permittivity's_principal_values": {"r²SCAN+rVV10": [17.8, 22.1, 23.5], "r²SCAN": [17.9, 22.5, 24.2], "PBEsol": [18.2, 23.2, 24.6], "LDA": [17.4, 21.8, 22.9]}, "mean_optical_permittivity": {"r²SCAN+rVV10": 4.92, "r²SCAN": 4.89, "PBEsol": 5.35, "LDA": 5.34}, "gap_eV": {"r²SCAN+rVV10": 4.12, "r²SCAN": 4.21, "PBEsol": 3.67, "LDA": 3.61, "HSE06": 5.24}, "lattice_constants_A": {"r²SCAN+rVV10": [5.184, 5.373, 5.04], "r²SCAN": [5.206, 5.381, 5.053], "PBEsol": [5.172, 5.364, 5.023], "LDA": [5.122, 5.331, 4.984]}, "what_explains_them_in_r²SCAN+rVV10": {"angles_deg": [91.1, 95.6, 91.3], "volume_per_cation_site_A3": 34.91, "density_g_per_cm3": 6.034, "by_element": {"Gd": {"coordination": 6.8, "bond_A": 2.302, "bader_charge_e": 2.2, "mean_born_charge_e": 3.98, "shift_against_O_pm_per_MV_per_cm": 0.5}, "Zr": {"coordination": 6.6, "bond_A": 2.141, "bader_charge_e": 2.68, "mean_born_charge_e": 5.28, "shift_against_O_pm_per_MV_per_cm": 0.66}, "O": {"coordination": 3.3, "bond_A": 2.145, "bader_charge_e": -1.34, "mean_born_charge_e": -2.64}}, "mean_stress_in_the_plane_GPa": 0.4, "vacancies'_and_guest_anions'_sites": [{"what": "anion vacancy", "bonded_sites": ["Zr", "Zr", "Zr"], "nearest_dopant_A": 3.5}], "effective_polar_frequency_per_cm": 330, "ions'_part_of_the_permittivity_33": {"linear": 17.5, "between fields of ±1 MV/cm": 17.5}}}}, "changes": {"from": "ZrO2 with Gd on 6.25% of the cation sites and compensating vacancies on 1.56% of the O sites, as a (111) film at 0% biaxial strain", "the tetragonal phase's static permittivity normal to the film, with its fourfold axis at about 55° to the film's normal": {"r²SCAN+rVV10": -13.9, "r²SCAN": -15.6, "PBEsol": -13.7, "LDA": -9.8, "methods_agree_on_the_sign": "yes"}}, "r²SCAN+rVV10_structure_of_the_tetragonal_phase": {"cell_A": [[10.549, -0.178, -0.238], [-0.321, 10.303, -0.238], [-0.321, -0.178, 10.318]], "fractional_positions": {"Gd": "0.9976 0.0038 0.9979; 0.2562 0.4996 0.2503", "Zr": "0.0047 0.9971 0.4990; 0.0065 0.2483 0.2481; 0.9986 0.2548 0.7483; 0.9941 0.5061 0.9962; 0.0062 0.4958 0.4922; 0.0138 0.7509 0.2519; 0.9917 0.7606 0.7470; 0.2444 0.0147 0.2620; 0.2480 0.0047 0.7503; 0.2345 0.2589 0.9939; 0.2452 0.2556 0.4987; 0.2503 0.4984 0.7460; 0.2287 0.7423 0.9823; 0.2515 0.7497 0.4952; 0.5058 0.0177 0.0033; 0.5079 0.0102 0.5070; 0.4914 0.2541 0.2621; 0.4876 0.2633 0.7720; 0.5082 0.5219 0.0050; 0.5155 0.5110 0.5093; 0.5098 0.7502 0.2718; 0.4836 0.7628 0.7723; 0.7308 0.9946 0.2425; 0.7354 0.9817 0.7467; 0.7588 0.2437 0.9821; 0.7615 0.2335 0.4843; 0.7387 0.4844 0.2475; 0.7417 0.4807 0.7437; 0.7579 0.7414 0.9862; 0.7727 0.7345 0.4816", "O": "0.1502 0.1306 0.1278; 0.1045 0.1203 0.3665; 0.1657 0.1145 0.6124; 0.1071 0.1343 0.8582; 0.0851 0.3721 0.1165; 0.1416 0.3721 0.3825; 0.0944 0.3742 0.6242; 0.1416 0.3876 0.8760; 0.1482 0.6157 0.1030; 0.1092 0.6284 0.3665; 0.1716 0.6097 0.6057; 0.0975 0.6306 0.8569; 0.1413 0.8685 0.1340; 0.1534 0.8808 0.3863; 0.0930 0.8762 0.6266; 0.1380 0.8776 0.8707; 0.3995 0.0795 0.1546; 0.3566 0.1316 0.3989; 0.4169 0.1014 0.6536; 0.3535 0.1302 0.8945; 0.3410 0.3315 0.1480; 0.4014 0.3757 0.3972; 0.3371 0.3494 0.6541; 0.3912 0.3822 0.8980; 0.4038 0.6390 0.1296; 0.3765 0.6385 0.3978; 0.4221 0.6026 0.6507; 0.3486 0.6282 0.8800; 0.3983 0.8839 0.3657; 0.3362 0.8534 0.6513; 0.3844 0.8738 0.9101; 0.6482 0.1370 0.1200; 0.6009 0.1173 0.3695; 0.6704 0.1107 0.6084; 0.6042 0.1302 0.8692; 0.5755 0.3936 0.1424; 0.6496 0.3643 0.3790; 0.5856 0.3715 0.6376; 0.6407 0.3814 0.8851; 0.6623 0.6328 0.1224; 0.6158 0.6159 0.3701; 0.6789 0.6133 0.6106; 0.6009 0.6323 0.8730; 0.5688 0.8863 0.1414; 0.6577 0.8689 0.3817; 0.5808 0.8726 0.6377; 0.6347 0.8820 0.8882; 0.8943 0.1609 0.1049; 0.8540 0.1175 0.3564; 0.9196 0.1440 0.5964; 0.8503 0.1231 0.8519; 0.8329 0.4128 0.0956; 0.8953 0.3705 0.3565; 0.8449 0.3861 0.6074; 0.8898 0.3687 0.8604; 0.9182 0.6662 0.0916; 0.8633 0.6204 0.3479; 0.9252 0.6431 0.5931; 0.8497 0.6169 0.8574; 0.8329 0.8971 0.1131; 0.9077 0.8652 0.3667; 0.8443 0.8853 0.6118; 0.8755 0.8636 0.8579"}}, "notes_on_the_results": {"doubts": ["In every method the tetragonal cell has distorted with the cell's own period, and only 23 to 27% of the Hf and Zr that could have eight bonds keep them. That can halve its permittivity."]}, "run_times": ["one phase's search with PET-MAD, and its r²SCAN+rVV10 relaxations in our DFT code, 3 runs (95 atoms): 786 to 901 s each on 4 vCPUs (AMD EPYC).", "one phase's search with PET-MAD, and its r²SCAN+rVV10 relaxations in our DFT code, 3 runs (95 atoms): 979 to 1,128 s each on 8 vCPUs (AMD EPYC).", "one phase's r²SCAN+rVV10 relaxations in our DFT code as a clamped film, with starts and steps from PET-MAD, 3 runs (95 atoms): 357 to 586 s each on 8 vCPUs (AMD EPYC, Intel Xeon).", "r²SCAN+rVV10 relaxations and responses to fields and strains, for 2 phases, in our DFT code (95 atoms): 1,770 s on 16 vCPUs (AMD EPYC).", "the phases relaxed again in r²SCAN, in our DFT code, with steps from PET-MAD (95 atoms): 303 s on 8 vCPUs (AMD EPYC).", "r²SCAN relaxations and responses to fields and strains, for 2 phases, in our DFT code (95 atoms): 1,282 s on 16 vCPUs (Intel Xeon).", "the phases relaxed again in PBEsol, in our DFT code, with steps from PET-MAD (95 atoms): 190 s on 8 vCPUs (Intel Xeon).", "PBEsol relaxations and responses to fields and strains, for 2 phases, in our DFT code (95 atoms): 1,176 s on 16 vCPUs (Intel Xeon).", "the phases relaxed again in LDA, in our DFT code, with steps from PET-MAD (95 atoms): 194 s on 8 vCPUs (Intel Xeon).", "LDA relaxations and responses to fields and strains, for 2 phases, in our DFT code (95 atoms): 685 s on 16 vCPUs (Intel Xeon 6975P-C).", "HSE06 single points in our DFT code, with a search for lower electronic states (95 atoms): 426 s on 16 vCPUs (AMD EPYC)."]}